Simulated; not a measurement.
{"formula": "BaLa2O4", "space_group": "Cmcm", "property": "band gap", "method": {"name": "HSE06, without phonons or spin–orbit coupling, but for the values that name the coupling", "program": "dft", "known_error": "In our tests on 150 semiconductors to which it gave 1 to 4 eV, HSE06 missed the measured gap by 0.3 eV on average, and was up to about 1 eV too narrow in ionic ones."}, "notes": ["Coordinates of k are in the reciprocal axes of the conventional cell."], "caution": "The crystal's structure or ground state is in some doubt; see the notes after the results.", "values": {"band_gap_eV": 4.0, "gap_type": "indirect", "valence_top_at": "Γ", "conduction_bottom_at": "zone-boundary point k = (0, 1, 0)", "least_direct_gap_eV": 4.06, "least_direct_gap_at": "zone-boundary point k = (0, 1, 0)", "band_gap_with_spin_orbit_eV": 4.0}, "structure": {"cell": {"a": 3.632, "b": 12.032, "c": 11.789}, "sites": [["Ba", "4c", 0, 0.1131, 0.25], ["La", "8f", 0, 0.3674, 0.0729], ["O", "4a", 0, 0, 0], ["O", "4c", 0, 0.4585, 0.25], ["O", "8f", 0, 0.2628, 0.6053]], "relaxed_in": "r²SCAN", "starting_structure": "a calculated one from the Alexandria database"}, "ground_state": {"method": "r²SCAN", "program": "dft", "energy_above_hull_meV_per_atom": 40, "band_gap_eV": 3.06, "magnetic_order": "none"}, "notes_on_the_results": {"notes": ["Spin–orbit coupling doesn't change the gap in r²SCAN on this structure, and so is taken not to change HSE06's.", "The remaining notes are on the crystal's structure and ground state.", "The crystal lies 40 meV per atom above another structure of this formula, one from the Materials Project in space group Pnma."]}, "run_times": {"this_property": ["HSE06 single point with band energies (14 atoms, 24 k-points, bands at 3 k-points): 21 s on 16 vCPUs (AMD EPYC).", "r²SCAN+SOC single point with band energies (14 atoms, 48 k-points, with a search for the band edges over many further k-points): 29 s on 16 vCPUs (AMD EPYC).", "Together these used 13 vCPU-minutes.", "Of these, the runs added for a study of the band edges with spin–orbit coupling (methods run: r²SCAN+SOC) used 7.7 vCPU-minutes.", "A calculation may also rest on runs that weren't added for it."]}}